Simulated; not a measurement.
{"formula": "Al2S3", "space_group": "Cc", "property": "lattice thermal conductivity", "of": {"temperature_K": 600}, "method": {"name": "the phonons' Boltzmann equation with three-phonon, four-phonon and isotope scattering, and wave-like tunnelling between branches, on forces from r²SCAN", "program": "The DFT code, phono3py 4.13 and FourPhonon 1.3, with our own scripts for the force constants", "known_error": "In our test of r²SCAN near 300 K on 44 crystals that are bonded in three dimensions, it lay typically 13% above single crystals' measured values and 50% above polycrystals', and one in ten was off by a factor of 2."}, "notes": ["The conductivity is a mean over directions, for the perfect lattice as it is at 0 K, whether or not that survives to this temperature.", "The force constants were fitted to the forces in 142 randomly displaced supercells, with Born charges found by perturbation theory with r²SCAN.", "The strongest bonds set the cubic forces' share, which says little of a loosely held atom.", "The carriers' medians are weighted by the heat that each mode carries, and that of the free path needn't be the product of the other two. These medians follow whichever modes still carry the heat, so more scattering can raise them.", "Branches are counted from the lowest at each wavevector.", "The phonons' mesh has 990 wavevectors, and a listed mode's share of the heat is that of all its equivalent wavevectors together. The modes nearest Γ also stand for the longer waves that the mesh misses, so their shares, and those of the lowest frequencies, depend on the mesh. The four-phonon rates are sampled at random, so the lifetime and share of a mode that is scattered mostly that way can be far off.", "Tunnelling between branches is in the conductivity, and is left out of the shares of the heat and of the medians.", "An element's sites are numbered in the order in which the structure lists them.", "Wavevectors q are in the reciprocal axes of the conventional cell. After ≡ comes the shortest equivalent one.", "The remaining notes are on the crystal's structure and ground state.", "The gap in r²SCAN is typically 20 to 30% too narrow, by our tests."], "caution": "The crystal's structure or ground state is in some doubt; see the notes after the results.", "structure": {"cell": {"a": 6.414, "b": 11.27, "c": 6.36, "beta": 108.66}, "sites": [["Al", "4a", 0, 0.0843, 0], ["Al", "4a", 0.0318, 0.2529, 0.5029], ["S", "4a", 0.1423, 0.4095, 0.3679], ["S", "4a", 0.1431, 0.0799, 0.3798], ["S", "4a", 0.1518, 0.2458, 0.8834]], "relaxed_in": "r²SCAN", "starting_structure": "a calculated one from the Alexandria database"}, "values": {"conductivity_W_per_m_K": 5.5, "conductivity_by_axis_W_per_m_K": {"a": 6.1, "b": 4.8, "c": 6.2}, "principal_conductivities_W_per_m_K": [4.8, 5.3, 6.5], "isotopically_pure_conductivity_W_per_m_K": 5.5, "conductivity_in_100_nm_grains_W_per_m_K": 3.8, "conductivity_by_axis_within_one_100_nm_grain_W_per_m_K": {"a": 4.1, "b": 3.2, "c": 4.3}, "frequency_below_which_heat_is_carried_in_100_nm_grains_cm-1": {"50%": 73, "90%": 177}, "percent_of_heat_by_the_lowest_three_branches_in_100_nm_grains": 74, "lattice_thermal_diffusivity_mm2_per_s": 3.1, "isochoric_heat_capacity_MJ_per_m3_K": 1.81, "heat_carriers": {"median_free_path_nm": 40, "median_speed_km_per_s": 3.1, "median_lifetime_ps": 12, "percent_of_heat_capacity_that_carries_half_the_heat": 1.2}, "frequency_below_which_heat_is_carried_cm-1": {"50%": 62, "90%": 156}, "percent_of_heat_by_frequency_cm-1": {"0 to 20": 5, "20 to 40": 22, "40 to 60": 21, "60 to 80": 21, "80 to 100": 11, "100 to 120": 4, "120 to 140": 3, "140 to 160": 3, "160 to 180": 3, "180 to 200": 2, "over 200": 5}, "percent_of_heat_by_branch": {"1": 35, "2": 27, "3": 20, "4": 2, "5": 1, "6": 1, "7 to 30": 13}, "modes_that_carry_the_most_heat": [{"branch": 1, "at": "q = (0, 1/5, 1/11)", "equivalent_wavevectors": 4, "frequency_cm-1": 23, "speed_km_per_s": 3.9, "lifetime_ps": 53, "percent_of_heat": 1.8}, {"branch": 3, "at": "q = (1/9, 1/5, 0)", "equivalent_wavevectors": 4, "frequency_cm-1": 45, "speed_km_per_s": 5.2, "lifetime_ps": 21, "percent_of_heat": 1.3}, {"branch": 1, "at": "q = (1/9, 0, 0)", "equivalent_wavevectors": 2, "frequency_cm-1": 18, "speed_km_per_s": 3.1, "lifetime_ps": 100, "percent_of_heat": 1.3}, {"branch": 1, "at": "q = (1/9, 1/5, 0)", "equivalent_wavevectors": 4, "frequency_cm-1": 26, "speed_km_per_s": 3.9, "lifetime_ps": 38, "percent_of_heat": 1.3}, {"branch": 3, "at": "q = (0, 1/5, 0)", "equivalent_wavevectors": 2, "frequency_cm-1": 31, "speed_km_per_s": 5.1, "lifetime_ps": 34, "percent_of_heat": 1.3}, {"branch": 2, "at": "q = (0, 1/5, 1/11)", "equivalent_wavevectors": 4, "frequency_cm-1": 30, "speed_km_per_s": 4.0, "lifetime_ps": 35, "percent_of_heat": 1.2}, {"branch": 3, "at": "q = (0, 1/5, 1/11)", "equivalent_wavevectors": 4, "frequency_cm-1": 42, "speed_km_per_s": 5.6, "lifetime_ps": 18, "percent_of_heat": 1.2}, {"branch": 3, "at": "q = (0, 0, 1/11)", "equivalent_wavevectors": 2, "frequency_cm-1": 35, "speed_km_per_s": 6.8, "lifetime_ps": 24, "percent_of_heat": 1.2}], "heat_capacity_weighted_anharmonic_linewidth_percent_of_frequency": 1.8, "cubic_forces_at_classical_thermal_displacements_percent_of_harmonic": 23, "four_phonon_percent_of_heat_carrying_phonons_scattering": 16, "tunnelling_percent_of_conductivity": 4}, "ground_state": {"method": "r²SCAN", "program": "dft", "energy_above_hull_meV_per_atom": 7, "magnetic_order": "none"}, "notes_on_the_results": {"notes": ["The direction of the lowest principal value lies along b.", "The conductivity would be 21% higher without four-phonon scattering, and unchanged in the relaxation-time approximation.", "Our own correction for the longest sound waves, which phono3py's mesh samples poorly, gives 10% of the conductivity.", "The grains' walls are taken to scatter every phonon. The conductivity in grains includes 0.23 W/(m K) of tunnelling, which was calculated again with the walls' scattering added to the modes' widths. The values by axis within one grain include tunnelling.", "Tunnelling isn't calculated again for the mean values without four-phonon scattering and with one isotope of each element, but is held at 0.22 W/(m K).", "By the fitted force constants, the lowest optical mode at Γ is 99 cm⁻¹, moving the atoms mostly along a, with 65% of its kinetic energy on S (36% on S1 and 15% on S2) and 35% on Al (18% on Al2 and 17% on Al1); and the lowest mode of the waves that double the cell, at the zone-boundary point q = (1, 0, 0) ≡ (0, 1, 0), is 63 cm⁻¹, with 61% of its kinetic energy on S (29% on S3 and 20% on S1) and 39% on Al (25% on Al2 and 14% on Al1). A mode can be low because its atoms are heavy, so these shares needn't show which atom is held most loosely.", "A separate calculation of its harmonic spectrum, by frozen waves, found no imaginary mode at its own wavevectors.", "The remaining notes are on the crystal's structure and ground state.", "The crystal lies 7 meV per atom above another structure of this formula, one from the Materials Project in space group I4_1/amd."]}, "run_times": {"this_property": ["Drawing of randomly displaced supercells: 1 s on 4 vCPUs (Intel Xeon).", "r²SCAN single point, 116 runs: from 4 s (40 atoms, 2×2×2 k-mesh) to 37 s (50 atoms, 16 k-points) on 16 vCPUs, summing to 18 min.", "r²SCAN single point, 30 runs (30 atoms): from 9 s to 20 s (both of those: 12 k-points) on 4 vCPUs (Intel Xeon), summing to 6.2 min.", "r²SCAN DFPT permittivity and Born charges with their ground state (10 atoms, 36 k-points, further k-points of its own for the field's response): 14 s on 16 vCPUs (Intel Xeon).", "phono3py and FourPhonon, phonon Boltzmann transport with three-phonon scattering and randomly sampled four-phonon processes, after a fit of force constants to given forces (10 atoms, 990 three-phonon q-points): 6.0 min on 16 vCPUs (AMD EPYC).", "Together these used 6.8 vCPU-hours."]}}